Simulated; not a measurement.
{"formula": "NiSO4", "space_group": "Pmn2_1", "property": "lattice thermal conductivity", "of": {"temperature_K": 600}, "method": {"name": "the phonons' Boltzmann equation with three-phonon, four-phonon and isotope scattering but none by spins, and wave-like tunnelling between branches, on forces from r²SCAN+U", "program": "The DFT code, phono3py 4.13 and FourPhonon 1.3, with our own scripts for the force constants", "known_error": "In our test of r²SCAN near 300 K on 44 crystals that are bonded in three dimensions, it lay typically 13% above single crystals' measured values and 50% above polycrystals', and one in ten was off by a factor of 2. None of those was a metal or a magnet, or held hydrogen."}, "notes": ["The crystal is taken as perfectly ordered, and any mixing of its elements on one kind of site, as in a solid solution, would usually lower the conductivity, and greatly if their masses differ widely.", "The conductivity is a mean over directions, for the perfect lattice as it is at 0 K, whether or not that survives to this temperature.", "The force constants were fitted to the forces in 58 randomly displaced supercells, with Born charges found by perturbation theory with PBEsol+U, on the crystal as relaxed in that, with a U of 6.2 eV on Ni.", "The forces are those of the antiferromagnetic state that was calculated, at 0 K. Heat that the spins carry is left out, and so is their scattering of phonons. That scattering would lower the lattice's part, above all where the spins are disordered. In our test at 300 K, MnF₂, MnO and MnTe, and NiO and Fe₂O₃ with a U, came out at 0.7 to 1.4 times their measured conductivities, but Cr₂O₃ at 3.4 times.", "The strongest bonds set the cubic forces' share, which says little of a loosely held atom.", "The carriers' medians are weighted by the heat that each mode carries, and that of the free path needn't be the product of the other two. These medians follow whichever modes still carry the heat, so more scattering can raise them.", "Branches are counted from the lowest at each wavevector.", "The phonons' mesh has 891 wavevectors, and a listed mode's share of the heat is that of all its equivalent wavevectors together. The modes nearest Γ also stand for the longer waves that the mesh misses, so their shares, and those of the lowest frequencies, depend on the mesh.", "Tunnelling between branches is in the conductivity, and is left out of the shares of the heat and of the medians.", "An element's sites are numbered in the order in which the structure lists them.", "The heat capacity and the diffusivity too are the vibrations' alone.", "Wavevectors q are in the reciprocal axes of the conventional cell.", "The remaining notes are on the crystal's structure and ground state.", "In our tests on oxides of divalent Mn or Ni, the gap in r²SCAN with a U was mostly too narrow, by up to 1.8 eV.", "r²SCAN+U can choose the wrong magnetic order, or give one to a crystal that really has none."], "values": {"conductivity_W_per_m_K": 3.2, "conductivity_by_axis_W_per_m_K": {"a": 3.2, "b": 3.1, "c": 3.4}, "isotopically_pure_conductivity_W_per_m_K": 3.3, "conductivity_in_100_nm_grains_W_per_m_K": 2.6, "conductivity_by_axis_within_one_100_nm_grain_W_per_m_K": {"a": 2.5, "b": 2.6, "c": 2.8}, "frequency_below_which_heat_is_carried_in_100_nm_grains_cm-1": {"50%": 91, "90%": 200}, "percent_of_heat_by_the_lowest_three_branches_in_100_nm_grains": 80, "lattice_thermal_diffusivity_mm2_per_s": 0.95, "isochoric_heat_capacity_MJ_per_m3_K": 3.4, "heat_carriers": {"median_free_path_nm": 12, "median_speed_km_per_s": 3.4, "median_lifetime_ps": 3.4, "percent_of_heat_capacity_that_carries_half_the_heat": 0.86}, "frequency_below_which_heat_is_carried_cm-1": {"50%": 77, "90%": 175}, "percent_of_heat_by_frequency_cm-1": {"0 to 25": 6, "25 to 50": 22, "50 to 75": 18, "75 to 100": 20, "100 to 125": 15, "125 to 150": 6, "150 to 175": 4, "175 to 200": 2, "200 to 225": 2, "225 to 250": 2, "over 250": 5}, "percent_of_heat_by_branch": {"1": 32, "2": 25, "3": 27, "4": 3, "5": 2, "6": 1, "7 to 36": 10}, "modes_that_carry_the_most_heat": [{"branch": 3, "at": "q = (1/9, 0, 0)", "equivalent_wavevectors": 2, "frequency_cm-1": 41, "speed_km_per_s": 6.2, "lifetime_ps": 19, "percent_of_heat": 3.0}, {"branch": 3, "at": "q = (0, 0, 1/11)", "equivalent_wavevectors": 2, "frequency_cm-1": 42, "speed_km_per_s": 6.3, "lifetime_ps": 17, "percent_of_heat": 2.9}, {"branch": 1, "at": "q = (1/9, 0, 0)", "equivalent_wavevectors": 2, "frequency_cm-1": 24, "speed_km_per_s": 3.6, "lifetime_ps": 48, "percent_of_heat": 2.6}, {"branch": 1, "at": "q = (0, 1/9, 1/11)", "equivalent_wavevectors": 4, "frequency_cm-1": 36, "speed_km_per_s": 3.5, "lifetime_ps": 23, "percent_of_heat": 2.3}, {"branch": 3, "at": "q = (1/9, 0, 1/11)", "equivalent_wavevectors": 4, "frequency_cm-1": 59, "speed_km_per_s": 6.2, "lifetime_ps": 7.9, "percent_of_heat": 2.3}, {"branch": 1, "at": "q = (1/9, 1/9, 1/11)", "equivalent_wavevectors": 8, "frequency_cm-1": 42, "speed_km_per_s": 3.5, "lifetime_ps": 12, "percent_of_heat": 2.3}, {"branch": 3, "at": "q = (1/9, 1/9, 0)", "equivalent_wavevectors": 4, "frequency_cm-1": 64, "speed_km_per_s": 6.0, "lifetime_ps": 7.0, "percent_of_heat": 2.1}, {"branch": 1, "at": "q = (0, 1/9, 0)", "equivalent_wavevectors": 2, "frequency_cm-1": 29, "speed_km_per_s": 3.7, "lifetime_ps": 25, "percent_of_heat": 1.9}], "heat_capacity_weighted_anharmonic_linewidth_percent_of_frequency": 3.7, "cubic_forces_at_classical_thermal_displacements_percent_of_harmonic": 18, "four_phonon_percent_of_heat_carrying_phonons_scattering": 12, "tunnelling_percent_of_conductivity": 10}, "structure": {"cell": {"a": 5.761, "b": 4.707, "c": 4.63}, "sites": [["Ni", "2a", 0, 0.0564, 0], ["S", "2a", 0, 0.6605, 0.4206], ["O", "2a", 0, 0.3658, 0.3295], ["O", "2a", 0, 0.6925, 0.734], ["O", "4b", 0.204, 0.8164, 0.2895]], "relaxed_in": "r²SCAN+U (U = 2.4 eV on Ni)", "starting_structure": "a calculated one from the Open Quantum Materials Database"}, "ground_state": {"method": "r²SCAN+U", "program": "dft", "energy_above_hull_meV_per_atom": 49, "magnetic_order": "antiferromagnetic"}, "notes_on_the_results": {"notes": ["The conductivity would be 15% higher without four-phonon scattering, and 1% higher in the relaxation-time approximation.", "Our own correction for the longest sound waves, which phono3py's mesh samples poorly, gives 11% of the conductivity.", "The grains' walls are taken to scatter every phonon. The conductivity in grains includes 0.33 W/(m K) of tunnelling, which was calculated again with the walls' scattering added to the modes' widths. The values by axis within one grain include tunnelling.", "Tunnelling isn't calculated again for the mean values without four-phonon scattering and with one isotope of each element, but is held at 0.33 W/(m K).", "By the fitted force constants, the lowest optical mode at Γ is 148 cm⁻¹, moving the atoms mostly along b, with 77% of its kinetic energy on Ni and 15% on O; and the lowest mode of the waves that double the cell, at q = (1/2, 0, 0), is 95 cm⁻¹, moving the atoms mostly along b, with 45% of its kinetic energy on Ni, 36% on O (18% on O3 and 10% on O1) and 19% on S. A mode can be low because its atoms are heavy, so these shares needn't show which atom is held most loosely.", "A separate calculation of its harmonic spectrum, by frozen waves, found no imaginary mode at its own wavevectors.", "The remaining notes are on the crystal's structure and ground state.", "The crystal lies 49 meV per atom above another structure of this formula, a measured one (COD 2310561) in space group Cmcm."]}, "run_times": {"this_property": ["Drawing of randomly displaced supercells: 3 s on 4 vCPUs (AMD EPYC).", "r²SCAN+U single point, 62 runs (spin-polarised): from 14 s (72 atoms, 2×2×2 k-mesh) to 1.7 min (120 atoms, 6 k-points) on 16 vCPUs, summing to 38 min.", "PBEsol+U single point (24 atoms, 36 k-points, spin-polarised): 17 s on 4 vCPUs (Intel Xeon).", "PBEsol+U single point (24 atoms, 144 k-points, spin-polarised): 9 s on 16 vCPUs (AMD EPYC).", "PBEsol+U relaxation (24 atoms, 36 k-points, spin-polarised, 6 steps): 11 s on 16 vCPUs (Intel Xeon).", "PBEsol+U single point with band energies, 2 runs (24 atoms, 144 k-points, spin-polarised): 18 s (bands at 78 k-points) and 22 s (bands at 32 k-points) on 16 vCPUs.", "PBEsol+U DFPT permittivity and Born charges with their ground state (24 atoms, 36 k-points, further k-points of its own for the field's response, spin-polarised): 52 s on 16 vCPUs (Intel Xeon).", "phono3py and FourPhonon, phonon Boltzmann transport with three-phonon scattering and randomly sampled four-phonon processes, after a fit of force constants to given forces (12 atoms, 891 three-phonon q-points): 4.9 min on 16 vCPUs (AMD EPYC).", "Together these used 12 vCPU-hours."]}}